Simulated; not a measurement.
{"formula": "Ba2LaCr2TaO8", "space_group": "P4/mmm", "property": "magnetic ordering temperature, exchange couplings and magnons", "method": {"name": "r²SCAN linear response, with a classical Monte Carlo", "program": "The DFT code and UppASD 6.0.2"}, "notes": ["The spins are turned slightly, with all the electrons free to relax, and the energy is mapped on E = −Σ J e·e over pairs of unit vectors, so a positive J favours parallel spins.", "The response leaves out the U with which the crystal was relaxed.", "The Curie–Weiss temperature is much rougher than an ordering temperature, and can have the wrong sign where couplings compete.", "A coupling's neighbours are the number of such pairs that an atom of its first site has, on average.", "With the same couplings, quantum spins S would have mean-field and Curie–Weiss temperatures (S + 1)/S times as large as these classical ones.", "The values leave out spin–orbit coupling.", "The remaining notes are on the crystal's structure and ground state.", "In our tests on oxides, the gap in r²SCAN with a U missed measured ones by 0.5 eV on average, and was about as often too wide as too narrow.", "r²SCAN+U can choose the wrong magnetic order, or give one to a crystal that really has none."], "caution": "Some of these results are doubtful; see the notes after them.", "values": {"neel_temperature_K": 379, "mean_field_temperature_K": 990, "curie_weiss_temperature_K": -1040, "model_keeps_the_order": true, "magnon_bandwidth_meV": 144, "fastest_magnon_speed_km_per_s": 44, "mean_spins_with_what_they_induce_μB": {"Cr": 3.52}, "chief_couplings": [{"pair": "Cr–Cr", "distance_Å": 3.35, "neighbours": 1, "spins": "opposed", "J_meV": -132.2}, {"pair": "Cr–Cr", "distance_Å": 4.01, "neighbours": 4, "spins": "opposed", "J_meV": -33.0}, {"pair": "Cr–Cr", "distance_Å": 5.23, "neighbours": 4, "spins": "parallel", "J_meV": -1.3}, {"pair": "Cr–Cr", "distance_Å": 5.67, "neighbours": 4, "spins": "parallel", "J_meV": -0.7}, {"pair": "Cr–Cr", "distance_Å": 11.91, "neighbours": 2, "spins": "parallel", "J_meV": 0.28}]}, "structure": {"cell": {"a": 4.01, "c": 11.909}, "sites": [["Ba", "2g", 0, 0, 0.3072], ["La", "1a", 0, 0, 0], ["Cr", "2h", 0.5, 0.5, 0.1409], ["Ta", "1d", 0.5, 0.5, 0.5], ["O", "2e", 0, 0.5, 0.5], ["O", "2h", 0.5, 0.5, 0.3355], ["O", "4i", 0, 0.5, 0.135]], "relaxed_in": "r²SCAN+U (U = 1 eV on Cr)", "starting_structure": "a calculated one from the Open Quantum Materials Database"}, "ground_state": {"method": "r²SCAN+U", "program": "dft", "energy_above_hull_meV_per_atom": 34, "magnetic_order": "antiferromagnetic"}, "notes_on_the_results": {"notes": ["In this calculation it is an insulator, with a gap of 0.12 eV. That is judged on a k-mesh, between whose points so narrow a gap may close.", "All of one atom's couplings add up to: Cr +256 meV. In such a sum each counts as positive where it favours this order. The model fades them out between 7 and 14 Å, and each sum is of the faded ones, though the chief couplings are given whole. In the model, parallel spins lie 263 meV per spin above this order, with the structure held.", "Cooled in UppASD, the model ends in another collinear order, 0.13 meV per spin below this order. That gain is only 0.1% of the cooled state's energy. In that state the Cr–Cr pairs at 9.45 Å that are parallel in this order have a mean cosine of −1.00, and the Cr–Cr pairs at 11.91 Å that are parallel in this order have a mean cosine of −1.00. It differs only in how its layers are stacked, so it counts as the same.", "In one direction its order has next to no stiffness, since its layers or chains are hardly coupled or since couplings cancel, and a lone layer or chain of such spins never quite orders. So the Monte Carlo's figure is only an estimate: the temperature at which the order spreads across the finite sample that was simulated, or across one of its layers. Whether and where the real crystal orders would depend on its anisotropy and on quantum fluctuations, which are left out.", "The magnons are from linear spin-wave theory without anisotropy. The long waves' speed in the slowest direction couldn't be settled. The highest magnons lie above this calculation's gap of about 0.12 eV, though the theory assumes that they lie far below the electrons' own excitations. So their bandwidth may be far too high.", "The response is on a k-mesh of 64 points, with a smearing of 0.05 eV. The DFT code warned that this smearing is too wide for a gap on that mesh, so the couplings may be far from those at 0 K.", "For Cr, Mn, Fe and Ni, r²SCAN's couplings are usually too strong (judging by Alaei et al., arXiv:2504.15764). Classical spins order too low, which partly hides that in the temperature.", "The remaining notes are on the crystal's structure and ground state.", "The lowest calculated mixture of competing phases rests on the fitted energy of Cr, with which that metal's compounds are usually off by 0.1 eV for each of its atoms, and seldom by over 0.3. Alloys and other metal-rich compounds of Cr are left out in r²SCAN+U, and one of them might lower the mixture."]}, "run_times": {"this_property": ["r²SCAN single point (28 atoms, 75 k-points, spin-polarised, light settings): 17 s on 16 vCPUs (Intel Xeon).", "r²SCAN single point with exchange couplings (28 atoms, 64 k-points, spin-polarised): 3.3 min on 16 vCPUs (Intel Xeon).", "UppASD, classical Heisenberg Monte Carlo temperature scan with the model's ground state and spin waves (4 spins and 224 couplings per cell, supercells of some thousands of spins): 5.9 min on 2 vCPUs (AMD EPYC).", "Together these used 70 vCPU-minutes."]}}